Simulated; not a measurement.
{"series": "Guests making the same hops into vacancies of amorphous Ti₃₅Al₁₅N₅₀, in which only the guest changes", "guest": "Ti", "host": "amorphous Ti₃₅Al₁₅N₅₀", "what": "One Ti atom on a site of Ti, hopping into a vacancy of that site's element beside it. A real glass needn't diffuse by vacancies, which can close up, above all when it's warm.", "method": "Plane-wave PAW DFT in our DFT code, in neutral cells at the host's own lattice, with a Gaussian smearing of 0.1 eV and no vibrational terms. r²SCAN relaxed the atoms to about 0.025 eV/Å, and ran climbing-image elastic bands to 0.06, at the one k-point (¼, ¼, ¼) and without the program's default test that a top has only one unstable direction. Its energies are single points with a search for lower electronic states, on a shifted 2×2×2 mesh, with a smooth cutoff centred on 510 eV, and are extrapolated to no smearing. PBEsol and RPBE have the same structures, scaled to the host's volume in that functional, with no relaxation or search of their own, so a very low barrier can come out negative. They start from r²SCAN's state, or for a foreign guest from V to Ni afresh, with a moment on it.", "search": "The learned potential PET-MAD-S 1.6 tried 24 random vacancies, each with up to three of its nearest like atoms. 23 stayed open at both ends of a hop with a barrier, and each took its easiest such hop. r²SCAN ran 12 of them for the host's own atom, and these are among those that it confirmed. So they aren't a fair sample of all its sites, and probably favour that atom over a guest. A guest starts from that atom's band. The potential also relaxed three bowed paths for it, and r²SCAN ran the lowest that went another way, if that was about as low. Other neighbours' hops, and the vacancy's way back round the guest, weren't tried.", "definitions": "The substitution energy is that of exchanging a host atom for the guest, with both elements as reservoirs. It and the binding count from any lower state to which the host relaxed once its atom was put back (host_settled_by_eV). A vacancy's formation energy is against its own element too. The binding is positive where the guest makes the vacancy cheaper to form. The barrier is the path's top over its start. The activation over the host's own atom is the guest's barrier, less that atom's on the same hop and less the binding. An element's reference is its crystal, relaxed in each functional: hexagonal close-packed Ti. A rate is (kT/h) exp(−barrier/kT), with that prefactor assumed, for a guest that is already at the start. It ignores the hop back, and so is no rate of diffusion. Neighbours lie within 0.45 Å of the sum of the two covalent radii. Charges and volumes are Bader's, and are null where the program warned of unstable basins at or beside the guest, and for Be, whose charges proved erratic. Moments are Hirshfeld's, and in a host that is otherwise no magnet a small one on the cell alone may be an artefact. atoms_near lists those within 3.6 Å of the guest, by their x, y and z from it in Å. band is at the one k-point, and gives each image's distance of the guest from its start in Å, and its energy in eV. Of the other bands, an unfinished one was usually stopped as too high, so its top is no saddle, and one to no well ends under 0.05 eV below its top. band's_warnings are the program's own codes. estimated_change_at_a_relaxed_volume_eV comes from the pressures and the bulk modulus, and isn't included in any value.", "lab_check": "This sort of host hasn't been checked. In metallic glasses, changes between guests in the main method's mean activation over the host's own atom missed those in measured activation energies of diffusion by 105% of their size.", "known_errors": "Sites differ, and one guest's barriers in one host scatter by a median 60% of their mean. A missed path leaves a barrier too high. Twice as many bowed paths from another seed moved 48 barriers by a mean of 0.000 eV (0.0% of their mean size). Going from the one k-point to the mesh moved 1309 barriers of voids and vacancies by a mean of 0.05 eV (5% of their mean size), and a 3×3×3 mesh then moved 16 voids' barriers by a mean of 0.02 eV (1% of their mean size). VASP's r²SCAN, on the same structures, differed from 23 barriers by a mean of 0.005 eV (0.5% of their mean size). The test of a top's order left 13 voids' barriers unchanged, 12 of them in metallic glasses. Three more, in trial cells of nitrides, gave no comparison, as the repeat found a lower start. No larger cell was tried.", "the_host": {"cells": "3 periodic cells with no surface, chosen from four or five for a low energy and no strong Bragg peak, though so small a cell can be partly ordered or demixed. Learned potentials quenched them from the melt (NEP89, under 1 GPa, at about 400 K/ps; PET-MAD-S 1.6 at about 200 K/ps), with springs to keep hot anions from pairing. The learned PET-MAD-S 1.6 annealed each briefly and kept whichever of 430 or more local disturbances, swaps of unlike atoms among them, lowered it, and r²SCAN relaxed it to about zero stress. Such a glass can still settle further, and a deposited film can be more porous, less pure or crystalline.", "atoms_in_a_cell": {"Al": 18, "N": 60, "Ti": 42}, "in_r²SCAN_without_spin": {"density_g_cm3": 4.16, "one_cell's_rough_bulk_modulus_GPa": 170, "states_at_the_Fermi_level_per_eV_and_atom": 0.29, "mean_Bader_charges_e": {"Al": 2.34, "N": -1.94, "Ti": 1.77}}}, "over_the_hops": {"on_Ti_sites": {"barrier_eV": {"count": 4, "mean": {"r²SCAN": 0.61, "PBEsol": 0.64, "RPBE": 0.57}, "r²SCAN's_range": [0.31, 0.92], "r²SCAN's_standard_error": 0.13, "methods'_agreement_beyond_0.05_eV": {"on_each_member's_sign": {"agree": 4, "disagree": 0}, "on_each_pair's_order": {"agree": 4, "disagree": 0, "too_close_to_tell": 2}}}}}, "hops": [{"hop": 1, "cell": 1, "between_sites_of": "Ti", "barrier_eV": {"r²SCAN": 0.31, "PBEsol": 0.4, "RPBE": 0.37}, "end_over_start_eV": {"r²SCAN": -1.51, "PBEsol": -1.07, "RPBE": -1.48}, "vacancy's_formation_energy_with_no_guest_eV": {"r²SCAN": 3.22, "RPBE": 2.9}, "log10_of_the_hop's_rate_per_s": {"100 °C": {"r²SCAN": 8.7, "PBEsol": 7.5, "RPBE": 7.9, "spread": 1.2}, "400 °C": {"r²SCAN": 10.8, "PBEsol": 10.2, "RPBE": 10.4, "spread": 0.6}}, "in_r²SCAN": {"at_the_start": {"neighbours": {"Al": {"count": 1, "shortest_Å": 3.19, "mean_Å": 3.19}, "N": {"count": 4, "shortest_Å": 1.97, "mean_Å": 2.03}, "Ti": {"count": 7, "shortest_Å": 2.79, "mean_Å": 3.11}}, "charge_e": 1.79, "volume_Å³": 10.4, "moment_μB": 0.1, "cell's_moment_μB": 0.3, "atoms_near": "N -0.10 1.70 1.00; N 1.97 -0.17 0.39; N -0.81 -1.39 -1.28; N -0.54 -1.03 1.72; Ti 1.45 -1.26 2.03; Ti -1.26 -2.46 0.49; Ti 1.83 1.71 1.39; Ti -0.47 0.65 2.80; Al -0.37 -0.79 -3.07; Ti 3.00 1.04 -0.86; N -3.16 0.79 -0.74; N 0.67 0.72 -3.22; N 1.63 0.55 2.99; Ti 3.03 -1.85 -0.09; Ti 0.73 2.58 -2.38"}, "at_the_top": {"neighbours": {"Al": {"count": 1, "shortest_Å": 3.23, "mean_Å": 3.23}, "N": {"count": 5, "shortest_Å": 1.95, "mean_Å": 2.2}, "Ti": {"count": 4, "shortest_Å": 2.72, "mean_Å": 2.9}}, "charge_e": 1.82, "volume_Å³": 10.3, "moment_μB": 0.3, "cell's_moment_μB": 0.4, "moment's_size_in_each_method_μB": {"r²SCAN": 0.3, "PBEsol": 0.0, "RPBE": 0.0}, "atoms_near": "N 0.32 1.64 1.02; N -0.24 -1.56 -1.32; N -0.13 -1.08 1.75; N 2.40 -0.26 0.32; N -2.35 0.57 -0.73; Ti -0.67 -2.59 0.49; Ti 0.07 0.58 2.86; Ti 2.21 1.55 1.23; Ti 1.90 -1.30 1.95; Al 0.23 -0.91 -3.09; Al -2.06 -1.61 -2.06; N -2.61 -2.35 0.29; Al -1.87 1.27 -2.72; N 1.24 0.62 -3.27; N -0.64 2.75 -2.22"}, "moving_most_across_the_top": "the guest", "at_the_end": {"neighbours": {"Al": {"count": 2, "shortest_Å": 2.86, "mean_Å": 2.98}, "N": {"count": 4, "shortest_Å": 1.83, "mean_Å": 1.93}, "Ti": {"count": 4, "shortest_Å": 2.79, "mean_Å": 3.1}}, "charge_e": 1.94, "volume_Å³": 9.2, "moment_μB": 0.0}, "jump_Å": 2.76, "neighbours_left_behind": 9, "other_atoms_that_moved_over_1_Å": ["N 1.2"], "band": [[0.0, 0.0], [0.6, 0.31], [1.2, -0.29], [1.3, -0.54], [1.3, -0.59], [1.4, -0.43], [1.7, -0.53], [1.7, -0.57], [2.1, -0.45], [2.8, -1.44]], "moved_with_spin": false, "rise_in_the_cell's_pressure_from_start_to_top_GPa": -0.27, "estimated_change_at_a_relaxed_volume_eV": {"barrier": -0.02}}}, {"hop": 2, "cell": 1, "between_sites_of": "Ti", "barrier_eV": {"r²SCAN": 0.92, "PBEsol": 0.98, "RPBE": 0.81}, "end_over_start_eV": {"r²SCAN": -0.29, "PBEsol": -0.46, "RPBE": -0.35}, "log10_of_the_hop's_rate_per_s": {"100 °C": {"r²SCAN": 0.4, "PBEsol": -0.4, "RPBE": 2.0, "spread": 2.4}, "400 °C": {"r²SCAN": 6.2, "PBEsol": 5.8, "RPBE": 7.1, "spread": 1.3}}, "in_r²SCAN": {"at_the_start": {"neighbours": {"Al": {"count": 2, "shortest_Å": 2.59, "mean_Å": 2.68}, "N": {"count": 4, "shortest_Å": 1.98, "mean_Å": 2.11}, "Ti": {"count": 4, "shortest_Å": 2.98, "mean_Å": 3.06}}, "charge_e": 1.62, "volume_Å³": 11.0, "moment_μB": 0.0, "cell's_moment_μB": 0.6, "atoms_near": "N 1.55 -1.20 -0.28; N -0.28 0.92 -1.76; N 1.02 0.39 1.83; N -1.34 1.67 0.89; Al -1.48 -2.11 -0.25; Al 2.58 -0.38 0.96; Ti -0.79 2.72 -0.92; Ti -1.03 0.91 2.74; Ti 0.95 -2.58 -1.39; Ti -0.69 -0.65 -2.98"}, "at_the_top": {"neighbours": {"Al": {"count": 2, "shortest_Å": 2.67, "mean_Å": 2.75}, "N": {"count": 4, "shortest_Å": 1.98, "mean_Å": 2.22}, "Ti": {"count": 5, "shortest_Å": 2.64, "mean_Å": 3.09}}, "charge_e": 1.48, "volume_Å³": 11.7, "moment_μB": 0.5, "cell's_moment_μB": 0.3, "moment's_size_in_each_method_μB": {"r²SCAN": 0.5, "PBEsol": 0.0, "RPBE": 0.0}, "atoms_near": "N -1.16 1.19 -1.08; N 1.22 -1.58 0.69; N 0.36 0.64 2.19; N 0.35 -1.20 -2.14; Ti 0.11 -2.58 -0.56; Al 1.95 -0.29 1.81; Ti -1.55 -0.49 -2.31; Al -2.25 -1.56 0.76; N 1.40 2.23 -1.31; Ti -1.42 0.86 2.81; Al 1.95 2.59 0.54; Ti -1.63 2.89 -0.16; Ti -0.20 2.33 -2.47; N 3.06 1.07 1.11; N -2.32 2.07 1.64"}, "moving_most_across_the_top": "the guest", "at_the_end": {"neighbours": {"Al": {"count": 2, "shortest_Å": 3.01, "mean_Å": 3.11}, "N": {"count": 4, "shortest_Å": 1.92, "mean_Å": 1.98}, "Ti": {"count": 5, "shortest_Å": 2.8, "mean_Å": 3.04}}, "charge_e": 1.84, "volume_Å³": 9.5, "moment_μB": 0.0, "cell's_moment_μB": 1.3}, "jump_Å": 2.45, "neighbours_left_behind": 4, "other_atoms_that_moved_over_1_Å": [], "band": [[0.0, 0.0], [0.0, -0.04], [0.1, 0.09], [0.6, 0.61], [1.2, 0.92], [1.9, 0.23], [2.4, -0.3], [2.5, -0.27]], "band's_warnings": ["neb_end_point"], "moved_with_spin": false, "rise_in_the_cell's_pressure_from_start_to_top_GPa": 0.33, "estimated_change_at_a_relaxed_volume_eV": {"barrier": 0.0}}}, {"hop": 3, "cell": 2, "between_sites_of": "Ti", "barrier_eV": {"r²SCAN": 0.62, "PBEsol": 0.72, "RPBE": 0.52}, "end_over_start_eV": {"r²SCAN": -1.3, "PBEsol": -0.97, "RPBE": -1.24}, "vacancy's_formation_energy_with_no_guest_eV": {"r²SCAN": 2.84, "PBEsol": 3.07, "RPBE": 2.36}, "log10_of_the_hop's_rate_per_s": {"100 °C": {"r²SCAN": 4.5, "PBEsol": 3.1, "RPBE": 5.8, "spread": 2.7}, "400 °C": {"r²SCAN": 8.5, "PBEsol": 7.7, "RPBE": 9.2, "spread": 1.5}}, "in_r²SCAN": {"at_the_start": {"neighbours": {"Al": {"count": 1, "shortest_Å": 3.26, "mean_Å": 3.26}, "N": {"count": 6, "shortest_Å": 1.94, "mean_Å": 2.15}, "Ti": {"count": 6, "shortest_Å": 2.58, "mean_Å": 2.79}}, "charge_e": 1.8, "volume_Å³": 8.5, "moment_μB": 0.0, "atoms_near": "N 0.73 1.38 -1.15; N -1.12 1.46 0.79; N 0.53 -1.97 -0.35; N -1.52 -0.52 -1.32; N -1.68 -0.86 1.41; N 1.33 1.00 1.77; Ti -0.56 0.39 2.49; Ti 0.53 2.64 0.51; Ti -1.48 -2.33 0.21; Ti -0.55 0.85 -2.58; Ti -2.88 0.43 0.28; Ti -0.14 -2.03 -2.14; Al 3.05 0.62 0.96; N 0.37 -1.52 3.12; N 0.55 -0.64 -3.41"}, "at_the_top": {"neighbours": {"Al": {"count": 1, "shortest_Å": 2.98, "mean_Å": 2.98}, "N": {"count": 6, "shortest_Å": 1.86, "mean_Å": 2.24}, "Ti": {"count": 6, "shortest_Å": 2.66, "mean_Å": 2.9}}, "charge_e": null, "moment_μB": 0.1, "cell's_moment_μB": 0.8, "atoms_near": "N 0.36 1.45 -1.12; N 0.01 -2.01 -0.26; N -1.42 1.34 0.84; N -1.97 -0.49 -1.16; N 0.98 1.00 1.88; Ti -0.92 0.29 2.48; Ti 0.18 2.64 0.56; N 2.66 -0.40 -0.40; Ti -1.04 0.86 -2.50; N -2.23 -0.90 1.68; Ti -1.89 -2.22 0.40; Al 2.68 0.50 1.20; Ti -0.67 -2.05 -2.08; Ti -3.20 0.41 0.43; N 0.06 -0.65 -3.30; N -0.05 -1.58 3.22"}, "moving_most_across_the_top": "the guest", "at_the_end": {"neighbours": {"Al": {"count": 2, "shortest_Å": 3.08, "mean_Å": 3.16}, "N": {"count": 4, "shortest_Å": 1.84, "mean_Å": 1.92}, "Ti": {"count": 7, "shortest_Å": 2.91, "mean_Å": 3.23}}, "charge_e": 1.99, "volume_Å³": 8.9, "moment_μB": 0.0, "cell's_moment_μB": 0.2}, "jump_Å": 2.96, "neighbours_left_behind": 9, "other_atoms_that_moved_over_1_Å": [], "band": [[0.0, 0.0], [0.1, 0.35], [0.4, 0.67], [1.0, 0.11], [1.3, -0.04], [1.5, 0.15], [1.9, -0.31], [2.3, -0.71], [2.8, -1.12], [3.0, -1.24]], "moved_with_spin": false, "rise_in_the_cell's_pressure_from_start_to_top_GPa": 0.18, "estimated_change_at_a_relaxed_volume_eV": {"barrier": 0.0}}}, {"hop": 4, "cell": 3, "between_sites_of": "Ti", "barrier_eV": {"r²SCAN": 0.59, "PBEsol": 0.45, "RPBE": 0.56}, "end_over_start_eV": {"r²SCAN": -0.07, "PBEsol": -0.23, "RPBE": -0.07}, "vacancy's_formation_energy_with_no_guest_eV": {"r²SCAN": 2.75, "PBEsol": 3.31, "RPBE": 2.3}, "log10_of_the_hop's_rate_per_s": {"100 °C": {"r²SCAN": 5.0, "PBEsol": 6.9, "RPBE": 5.3, "spread": 1.9}, "400 °C": {"r²SCAN": 8.8, "PBEsol": 9.8, "RPBE": 8.9, "spread": 1.0}}, "in_r²SCAN": {"at_the_start": {"neighbours": {"Al": {"count": 3, "shortest_Å": 2.74, "mean_Å": 3.02}, "N": {"count": 4, "shortest_Å": 1.9, "mean_Å": 1.95}, "Ti": {"count": 6, "shortest_Å": 2.96, "mean_Å": 3.43}}, "charge_e": 2.02, "volume_Å³": 9.0, "moment_μB": 0.1, "cell's_moment_μB": 0.0, "atoms_near": "N -0.80 -1.48 -0.88; N -0.61 1.65 -0.78; N 1.82 0.68 -0.17; N 0.50 -0.12 1.94; Al 1.70 1.35 1.66; Ti 1.37 2.49 -0.83; Al -2.61 -1.19 -1.20; N -1.77 1.74 1.96; Ti -0.20 -1.14 -3.00; Al -1.75 2.68 0.30; Al -0.90 -0.73 3.08; N -3.29 -0.04 0.12; N 1.61 -2.26 -2.03; Ti 1.69 -1.56 2.64; N 1.34 3.09 1.08; Ti 0.16 -3.24 -1.54"}, "at_the_top": {"neighbours": {"Al": {"count": 1, "shortest_Å": 2.87, "mean_Å": 2.87}, "N": {"count": 6, "shortest_Å": 1.95, "mean_Å": 2.22}, "Ti": {"count": 6, "shortest_Å": 2.95, "mean_Å": 3.21}}, "charge_e": 2.04, "volume_Å³": 8.9, "moment_μB": 0.1, "cell's_moment_μB": 2.8, "atoms_near": "N -1.49 -1.00 -0.75; N 1.49 1.31 0.02; N 0.07 0.37 1.99; N 0.94 -1.21 -1.63; N -0.99 2.10 -0.63; N -0.27 -2.60 0.70; Al 1.18 1.90 1.81; Ti -0.40 -2.61 -1.33; Ti -0.75 -0.53 -2.85; Ti 0.90 3.02 -0.63; Ti 1.26 -0.97 2.88; N 2.54 -1.55 1.51; Ti 3.08 1.01 -0.91; Ti -2.17 -2.41 1.09; Al -3.22 -0.53 -1.07; Al -1.37 -0.05 3.16"}, "moving_most_across_the_top": "the guest", "at_the_end": {"neighbours": {"Al": {"count": 1, "shortest_Å": 2.93, "mean_Å": 2.93}, "N": {"count": 6, "shortest_Å": 1.98, "mean_Å": 2.15}, "Ti": {"count": 7, "shortest_Å": 2.83, "mean_Å": 3.1}}, "charge_e": 2.0, "volume_Å³": 8.3, "moment_μB": 0.0, "cell's_moment_μB": 0.6}, "jump_Å": 1.62, "neighbours_left_behind": 4, "other_atoms_that_moved_over_1_Å": [], "band": [[0.0, 0.0], [0.1, 0.06], [0.2, 0.1], [0.4, 0.21], [0.8, 0.51], [1.3, 0.05], [1.6, -0.11]], "moved_with_spin": false, "rise_in_the_cell's_pressure_from_start_to_top_GPa": -0.32, "estimated_change_at_a_relaxed_volume_eV": {"barrier": 0.01}}}], "run_times": ["r²SCAN relaxations and elastic bands in our DFT code, for a hop into a vacancy, 4 runs (119 atoms): 36 to 44 s each on one H200.", "searches for lower electronic states, and single points in r²SCAN, PBEsol and RPBE, in our DFT code, 6 runs (119 to 120 atoms): 34 to 154 s each on one H200.", "r²SCAN relaxation of an element's crystal in our DFT code (2 atoms): 12 s on 8 vCPUs (AMD EPYC).", "PBEsol relaxation of an element's crystal in our DFT code (2 atoms): 8 s on 8 vCPUs (AMD EPYC).", "RPBE relaxation of an element's crystal in our DFT code (2 atoms): 8 s on 8 vCPUs (AMD EPYC).", "searches for lower electronic states, and single points in r²SCAN, PBEsol and RPBE, in our DFT code (120 atoms): 42 s on one H100."]}